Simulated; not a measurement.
{"title": "Diffusion of Mn through Mo₃Si, by Mo vacancies", "series": ["Guests in Mo₃Si, on the Mo site", "Mn in silicides, on a metal's site"], "method": "Plane-wave PAW DFT in our DFT code, in a neutral periodic cell of the ideal crystal, of fixed size, at 0 K, with no zero-point energy or spin–orbit coupling. The learned potential PET-MAD-S 1.6 proposed starting structures, and gives none of the values. r²SCAN relaxed them with quicker settings: a 2×2×2 k-mesh, a smearing of 0.2 eV, coarser grids, larger cores for a host's late metals, and plane waves that fade out around 390 eV. r²SCAN's energies are single points at those structures, on a 5×5×5 mesh (interpolated from a coarser one) with that cutoff at 510 eV and a search for lower electronic and magnetic states, and are extrapolated from a smearing of 0.1 eV to none. PBEsol, RPBE and optB86b-vdW gave single points on the coarse mesh, with spin only where r²SCAN has moments and with those structures stretched to each one's own lattice, and take r²SCAN's correction for the mesh.", "search": "The potential found 10 forms and tried 66 paths between them. r²SCAN then made 12 relaxations, screened the saddles that could matter by single points, and made 5 climbing-image elastic bands, from bent starts. No saddle's vibrations were calculated. The search allows one vacancy, within 4.6 Å of the guest, and at most one host atom on a wrong site, so it leaves out clusters of vacancies. This is diffusion through the perfect lattice, while in a real film grain boundaries are often much faster.", "definitions": "The migration barrier is the highest saddle of the lowest path found on which the guest can travel without end, over the defect's lowest form. The pair has to travel as a whole, so the vacancy must also get round the guest, or leave it and come back. A binding energy is positive where the two attract. The activation energies are the highest saddle over the lone guest on its site, with and without the cost of making the vacancy, and hold at low temperature while few guests are paired. But where a vacancy costs less than the binding energy, most guests on these sites are paired in equilibrium, so the one with equilibrium vacancies counts from the pair, and equals the migration barrier. Clusters aren't allowed for. A guest that prefers another sort of site has to pay that difference too. A removed host atom goes to a reservoir at either of two limits. Each is where the host meets that pure element (body-centred cubic Mo; diamond-cubic Si) or, if that comes first, where the other element's vacancies cost nothing. Each method has its own limits, which are named as in r²SCAN. These are outer bounds, which ignore antisites, the host's other compounds and any that the guest would form. A relaxation volume is by how much the defect would swell a free crystal, and directions are on the conventional cell's three axes.", "known_errors": "Against measurements, the main method's activation energies with equilibrium vacancies, taken at a pure element's chemical potential or midway between the two and not at these records' narrower limits, were 51% off on average (2.25 eV, and at worst 101% too high, for Mo in MoSi₂) for 10 cases in TiC, ZrC, NbC, NiAl, MoSi₂, TiSi₂, CoSi₂ and TiN, and 9 were too high. That misses our mark for the values. The other functionals erred alike. The cell's size and the search's limits explain a part. The rest, which wasn't tested, is probably that real samples are off stoichiometry, and diffuse by clusters of defects or along boundaries. So diffusion in a real film may be many decades faster. The barrier wasn't checked apart from the other terms. In tests, a final mesh 1.6 times as dense moved 9 barriers by 0.01 eV on average (0.4% of their size, and 0.03 eV at most), and 21 vacancies' formation energies by 0.03 eV on average (1.4% of their size, and 0.13 eV at most). Cells of twice the size moved 14 barriers by 0.09 eV on average (3.0% of their size, and 0.39 eV at most), and 12 vacancies' formation energies by 0.07 eV on average (2.3% of their size, and 0.29 eV at most). VASP in our DFT code's place moved 7 barriers by 0.01 eV on average (0.3% of their size, and 0.02 eV at most), and 4 vacancies' formation energies by 0.01 eV on average (0.3% of their size, and 0.02 eV at most). The search can miss a lower path or form. Of 53 routes that a test searched again, twice as hard and with other potentials, 4 ended with a saddle or a resting form over 0.1 eV lower, and 2 with one that much higher, by up to 23% of the barrier. Binding energies are less sure in proportion. The denser mesh moved 7 of them by 0.03 eV on average (9% of their size, and 0.06 eV at most), and the larger cells moved 10 by 0.04 eV (10%, and 0.14 eV at most).", "doubts": ["Some of these results are doubtful; see the notes after them."], "host": {"name": "Mo₃Si", "structure": "Cr₃Si type (A15)", "space_group": "Pm-3n (223)", "r²SCAN lattice constants, Å": [4.884, 4.884, 4.884], "r²SCAN bulk modulus, GPa": 264, "supercell": "128 sites, at least 13.81 Å from their images", "formation energy, eV per atom": {"r²SCAN": -0.33, "PBEsol": -0.37, "RPBE": -0.31, "optB86b-vdW": -0.31}, "r²SCAN mean Bader charges, e": {"Mo": 0.2, "Si": -0.62}, "r²SCAN chemical potentials, in eV from the pure elements'": {"Mo-rich": {"Mo": 0.0, "Si": -1.32}, "Si-rich": {"Mo": -0.44, "Si": 0.0}}}, "values": {"migration barrier, eV": {"r²SCAN": 2.75, "PBEsol": 2.16, "RPBE": 2.21, "optB86b-vdW": 2.08}, "vacancy's formation energy, eV": {"against pure Mo": {"r²SCAN": 2.22, "PBEsol": 2.33, "RPBE": 2.03, "optB86b-vdW": 2.16}, "Mo-rich": {"r²SCAN": 2.22, "PBEsol": 2.33, "RPBE": 2.03, "optB86b-vdW": 2.16}, "Si-rich": {"r²SCAN": 1.78, "PBEsol": 1.83, "RPBE": 1.62, "optB86b-vdW": 1.75}}, "activation energy with equilibrium vacancies, eV": {"Mo-rich": {"r²SCAN": 4.77, "PBEsol": 4.67, "RPBE": 4.24, "optB86b-vdW": 4.37}, "Si-rich": {"r²SCAN": 4.33, "PBEsol": 4.17, "RPBE": 3.83, "optB86b-vdW": 3.96}}, "binding energy of the lowest pair, eV": {"r²SCAN": 0.2, "PBEsol": -0.18, "RPBE": 0.0, "optB86b-vdW": -0.12}, "activation energy at a fixed concentration of vacancies, eV": {"r²SCAN": 2.55, "PBEsol": 2.34, "RPBE": 2.21, "optB86b-vdW": 2.2}, "r²SCAN binding energy of a pair 4.57 Å apart, partly with the quicker settings, eV": 0.02, "the path's highest hop that moves the guest": {"in which": "the guest moves 3.01 Å", "its top over the lowest pair, eV": {"r²SCAN": 2.01, "PBEsol": 1.9, "RPBE": 1.78, "optB86b-vdW": 1.8}}, "directions": "That barrier is for travel in all three dimensions.", "agreement": "r²SCAN, PBEsol, RPBE and optB86b-vdW put the migration barrier from 2.08 to 2.75 eV, a spread of 24% of r²SCAN's value."}, "rates": {"about": "Each is log₁₀ of a rate in s⁻¹, as ν exp(−E/kT) with that functional's energy. ν is 3.8 THz, the frequency in a sine-shaped well of the limiting hop's r²SCAN height, length and mass. That leaves out the entropy and the number of equivalent hops, which can add two or more decades, and an error of 0.1 eV is 0.75 decades at 400 °C.", "one pair's passages over the highest saddle": {"100 °C": {"r²SCAN": -24.5, "PBEsol": -16.6, "RPBE": -17.3, "optB86b-vdW": -15.6}, "400 °C": {"r²SCAN": -8.0, "PBEsol": -3.6, "RPBE": -4.0, "optB86b-vdW": -3.0}, "800 °C": {"r²SCAN": -0.3, "PBEsol": 2.4, "RPBE": 2.2, "optB86b-vdW": 2.8}}}, "the lowest form, in r²SCAN": {"form": "The guest is on a site of Mo, 0.29 Å from its centre. Empty site: Mo (2.2 Å from the guest).", "guest's nearest atoms' distances, Å": {"Si": [2.59, 2.59, 2.82, 2.82], "Mo": [2.64, 2.9, 2.91, 2.91, 2.91, 3.09, 3.09, 3.09, 3.09]}, "guest's Bader charge, e": 0.55, "guest's Bader volume, Å³": 12.6, "guest's moment, μB": 3.38, "relaxation volume, Å³": -6.7, "atoms around the guest (x y z from it, Å)": "Si -0.97 0.00 2.40; Si -0.97 0.00 -2.40; Mo 2.64 0.00 0.00; Si 1.48 -2.41 0.00; Si 1.48 2.41 0.00; Mo -0.94 -2.47 -1.22; Mo -0.94 -2.47 1.22; Mo -0.94 2.47 -1.22; Mo -0.94 2.47 1.22; Mo 1.48 -1.22 -2.42; Mo 1.48 1.22 2.42; Mo 1.48 -1.22 2.42; Mo 1.48 1.22 -2.42"}, "the highest saddle, in r²SCAN": {"on a hop in which": "an atom of Mo moves 3.0 Å", "that atom's nearest atoms' distances, Å": {"Si": [2.42, 2.43], "Mo": [2.51, 2.51, 2.91, 2.91], "Mn": [2.56]}, "guest's nearest atoms' distances, Å": {"Mo": [2.41, 2.41, 2.56, 2.73, 2.73, 2.93, 2.93, 2.97, 2.97], "Si": [2.51, 2.51, 3.13, 3.13]}, "guest's Bader charge, e": 0.15, "guest's Bader volume, Å³": 11.2, "guest's moment, μB": 2.43, "relaxation volume, Å³": -5.9, "guest's moment in the other methods, μB": {"PBEsol": 0.0, "RPBE": 1.18, "optB86b-vdW": 0.0}, "atoms around the guest (x y z from it, Å)": "Mo 2.38 -0.29 0.27; Mo -2.38 -0.27 0.29; Si -1.22 -0.27 -2.18; Si 1.22 2.18 0.27; Mo 0.01 -1.81 1.81; Mo -1.23 2.22 -0.99; Mo 1.23 0.99 -2.22; Mo 1.24 -1.46 -2.22; Mo -1.24 2.22 1.46; Mo -1.17 -2.63 -0.72; Mo 1.17 0.73 2.63; Si 1.37 -2.81 0.07; Si -1.36 -0.08 2.81"}, "path": {"about": "Energies here are r²SCAN's with the quicker settings, over form A, which is the lowest with the final ones. These hops can be repeated without end, and each round advances the guest by 2.44 Å along [0 1 0] on average.", "forms": {"A": {"energy, eV": 0.0, "form": "The guest is on a site of Mo, 0.29 Å from its centre. Empty site: Mo (2.2 Å from the guest)."}, "B": {"energy, eV": 0.13, "form": "The guest is on a site of Mo, 0.02 Å from its centre. Empty site: Mo (3.0 Å from the guest)."}}, "hops": [{"from": "B", "to": "B", "in which": "an atom of Mo moves 3.0 Å", "top, eV": 2.69}, {"from": "B", "to": "B", "in which": "the guest moves 3.01 Å", "top, eV": 1.99}, {"from": "B", "to": "B", "in which": "an atom of Mo moves 3.0 Å", "top, eV": 2.69}, {"from": "B", "to": "B", "in which": "an atom of Mo moves 2.07 Å", "top, eV": 1.43}]}, "notes_on_the_results": {"doubts": ["A host atom's hop limits the path, and atoms can take wrong sites well under its top. Cycles with two host atoms on wrong sites weren't tried, so the barrier is an upper bound."]}, "run_times": ["r²SCAN relaxation of the perfect supercell, in our DFT code (128 atoms): 153 s on 16 vCPUs (Intel Xeon).", "r²SCAN single points at the full cutoff, on the fine mesh with a search for lower electronic states, and on the coarse mesh, in our DFT code, 6 runs (127 to 128 atoms): 36 to 45 s each on one H100.", "single points in PBEsol, RPBE, optB86b-vdW, in our DFT code, 4 runs (127 to 128 atoms): 13 to 109 s each on one H100.", "relaxations of a reference crystal or molecule in each functional, in our DFT code, 8 runs (1 to 8 atoms): 6 to 33 s each on 8 vCPUs (AMD EPYC).", "a search for forms and paths with the learned potential PET-MAD-S 1.6, which only proposes structures (127 atoms): 1,414 s on 8 vCPUs (AMD EPYC).", "a stretch of the search for the lowest path, which is many r²SCAN relaxations and elastic bands, in our DFT code (127 atoms): 363 s on one H100.", "a search for single sites' forms with the learned potential PET-MAD-S 1.6, which only proposes structures, 2 runs (127 to 128 atoms): 123 to 691 s each on 4 vCPUs (AMD EPYC).", "r²SCAN relaxations of one site, in our DFT code, 2 runs (127 to 128 atoms): 131 to 545 s each on 8 vCPUs (AMD EPYC, AMD EPYC 9755)."]}